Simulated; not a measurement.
{"formula": "Ti3Pt5", "space_group": "Ibam", "property": "surface energy and work function", "of": {"face": "(1 0 1)", "termination": "TiPt, with TiPt3 at 0.18 Å beneath it as cut"}, "method": {"name": "r²SCAN on a slab", "program": "our DFT code", "known_error": "In our r²SCAN tests, work functions were 0.2 eV too low on average and up to 0.7 (37 faces of 16 crystals), and five elements' mean surface energies within 21% of measurement; compounds' are untested."}, "notes": ["The surface stress is rough: in our test on one face of a metal, it went from 0.8 to 1.9 N/m with the mesh and the thickness.", "The cut breaks 25.8 Ti–Pt (2.61 to 2.84 Å), 14.8 Pt–Pt (2.73 to 3.09 Å) and 3.7 Ti–Ti (3.05 Å) bonds per nm², for the two new faces together.", "The slab is bare and stoichiometric. A learned potential (PET-OMat) chose its cut and starting positions, from which r²SCAN relaxed it. A reconstruction may have been missed, and no other thickness was tried.", "The values leave out spin–orbit coupling."], "structure": {"cell": {"a": 5.449, "b": 10.984, "c": 8.221}, "sites": [["Ti", "4a", 0, 0, 0.25], ["Ti", "8j", 0.208, 0.3544, 0], ["Pt", "4b", 0.5, 0, 0.25], ["Pt", "8g", 0, 0.243, 0.25], ["Pt", "8j", 0.2112, 0.103, 0]], "relaxed_in": "r²SCAN", "starting_structure": "a calculated one from the Materials Project", "slab": {"atoms": 48, "thickness_A": 13.6, "surface_cell": {"a": 7.38, "b": 7.38, "gamma": 96.2}}}, "values": {"surface_energy_J_per_m2": 2.02, "work_function_eV": 4.68, "tensile_surface_stress_averaged_over_directions_N_per_m": 3.2, "outer_atoms_move_out_from_slab_middle_A": {"Pt": -0.04, "Ti": -0.13}}, "ground_state": {"method": "r²SCAN", "program": "our DFT code", "energy_above_hull_meV_per_atom": 0, "magnetic_order": "none"}, "notes_on_the_results": {"notes": ["The remaining notes are on the crystal's structure and ground state.", "An estimate puts this formula's other structure higher. It rests on a stored DFT result in VASP's r²SCAN+rVV10, shifted by a fit to the scale of our DFT code's r²SCAN. Only the shift depends on a structure that a learned potential relaxed."]}, "run_times": {"this_property": ["The learned potential PET-OMat, first guess at the structure, which DFT may not use (16 atoms): 7 s on 4 vCPUs (AMD EPYC).", "The learned potential PET-OMat, screening and relaxations of candidate slabs, 4 runs (at most 112 atoms): from 56 s (1 face) to 2.9 min (14 faces) on 16 vCPUs, summing to 6.7 min.", "Our DFT code, r²SCAN relaxation in a fixed cell, 3 runs (cell with vacuum, 6 steps): from 45 s (32 atoms, 35 k-points) to 1.9 min (64 atoms, 21 k-points) on 16 vCPUs (AMD EPYC), summing to 4.0 min.", "Our DFT code, r²SCAN single point, 6 runs: from 33 s (16 atoms, 960 k-points) to 1.7 min (64 atoms, 40 k-points, cell with vacuum) on 16 vCPUs (AMD EPYC), summing to 6.6 min.", "Together these used 4.6 vCPU-hours.", "These runs were for 3 cuts of its faces together."]}}